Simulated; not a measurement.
{"formula": "YAu2Al3", "space_group": "C2/m", "property": "plasma frequency and Fermi velocity", "method": {"name": "r²SCAN", "program": "The DFT code and BoltzTraP2 26.3.1", "known_error": "In our tests on 28 metals, its plasma frequencies missed the measured ones by 13% in the median and were mostly too high, most of all in the magnets Fe and FeSn, at 1.7 and 2.6 times the measured."}, "notes": ["BoltzTraP2 interpolated the bands from 427 irreducible k-points. The sums over the Fermi surface are at 300 K, without spin–orbit coupling. The plasma frequency is Drude's, unscreened. All electrons are taken to have one mean free path λ, which isn't calculated. Correlations that make electrons heavier are left out."], "values": {"plasma_frequency_eV": 3.82, "rms_fermi_velocity_1e5_m_per_s": 5.99, "resistivity_times_mean_free_path_1e-16_ohm_m2": 21.9, "lowest_plasma_frequency_eV": 2.64, "highest_plasma_frequency_eV": 5.29, "resistivity_times_mean_free_path_along_best_axis_1e-16_ohm_m2": 12.1, "resistivity_times_mean_free_path_along_worst_axis_1e-16_ohm_m2": 38.7}, "structure": {"cell": {"a": 16.737, "b": 4.176, "c": 10.121, "beta": 105.92}, "sites": [["Y", "2a", 0, 0, 0], ["Y", "4i", 0.156, 0, 0.7051], ["Au", "4i", 0.1991, 0, 0.1201], ["Au", "4i", 0.3553, 0, 0.5392], ["Au", "4i", 0.4749, 0, 0.218], ["Al", "2d", 0, 0.5, 0.5], ["Al", "4i", 0.0428, 0, 0.3583], ["Al", "4i", 0.2132, 0, 0.3798], ["Al", "4i", 0.3331, 0, 0.0416], ["Al", "4i", 0.3722, 0, 0.802]], "relaxed_in": "r²SCAN", "starting_structure": "a calculated one from the Alexandria database"}, "ground_state": {"method": "r²SCAN", "program": "dft", "energy_above_hull_meV_per_atom": 22, "magnetic_order": "none"}, "notes_on_the_results": {"notes": ["The plasma frequency is 5.29 eV along b, 2.98 at 15° from c and 2.64 at 15° from the normal to the bc plane, with a root mean square of 3.82. On their own k-mesh, these sums have 0.29 states per eV and atom at the Fermi level.", "The resistivity times λ is 12.1 × 10⁻¹⁶ Ω m² along b, 35.0 along c and 38.7 normal to the bc plane, with a harmonic mean of 21.9."]}, "run_times": {"this_property": ["r²SCAN single point with band energies, 5 runs (18 atoms, 144 k-points): from 12 s (bands at 69 k-points) to 42 s (bands at 427 k-points) on 16 vCPUs (AMD EPYC), summing to 2.4 min.", "BoltzTraP2, band interpolation and Boltzmann transport, 3 runs (18 atoms, 9 bands): from 4 s (69 irreducible k-points) to 6 s (427 irreducible k-points) on 4 vCPUs (AMD EPYC), summing to 15 s.", "Together these used 39 vCPU-minutes."]}}